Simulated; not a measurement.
{"formula": "In5As3S3", "space_group": "Pmm2", "property": "lattice thermal conductivity", "of": {"temperature_K": 300}, "method": {"name": "the phonons' Boltzmann equation with three-phonon, four-phonon and isotope scattering, and wave-like tunnelling between branches, on forces from r²SCAN+rVV10", "program": "The DFT code, phono3py 4.13 and FourPhonon 1.3, with our own scripts for the force constants", "known_error": "In our test of r²SCAN near 300 K on 44 crystals that are bonded in three dimensions, it lay typically 13% above single crystals' measured values and 50% above polycrystals', and one in ten was off by a factor of 2."}, "notes": ["The crystal is taken as perfectly ordered, and any mixing of its elements on one kind of site, as in a solid solution, would usually lower the conductivity, and greatly if their masses differ widely.", "The conductivity is a mean over directions, for the perfect lattice as it is at 0 K, whether or not that survives to this temperature.", "The force constants were fitted to the forces in 128 randomly displaced supercells, with Born charges found by perturbation theory with r²SCAN.", "The strongest bonds set the cubic forces' share, which says little of a loosely held atom.", "The carriers' medians are weighted by the heat that each mode carries, and that of the free path needn't be the product of the other two. These medians follow whichever modes still carry the heat, so more scattering can raise them.", "The carriers' speed along a direction is only its part that way, and the figures that name no direction are of the mean.", "Branches are counted from the lowest at each wavevector.", "The phonons' mesh has 825 wavevectors, and a listed mode's share of the heat is that of all its equivalent wavevectors together. The modes nearest Γ also stand for the longer waves that the mesh misses, so their shares, and those of the lowest frequencies, depend on the mesh. The four-phonon rates are sampled at random, so the lifetime and share of a mode that is scattered mostly that way can be far off.", "Tunnelling between branches is in the conductivity, and is left out of the shares of the heat and of the medians.", "The grains' walls are taken to scatter every phonon. The values by axis within one grain have the bulk crystal's tunnelling.", "An element's sites are numbered in the order in which the structure lists them.", "Wavevectors q are in the reciprocal axes of the conventional cell."], "caution": "Some of these results are doubtful; see the notes after them.", "structure": {"cell": {"a": 4.167, "b": 12.451, "c": 5.933}, "sites": [["In", "1a", 0, 0, 0], ["In", "2g", 0, 0.3485, 0.0274], ["In", "2h", 0.5, 0.1768, 0.5052], ["As", "1c", 0.5, 0, 0.2634], ["As", "2g", 0, 0.1779, 0.7669], ["S", "1b", 0, 0.5, 0.7775], ["S", "2h", 0.5, 0.3461, 0.2776]], "relaxed_in": "r²SCAN+rVV10", "starting_structure": "a calculated one, made by putting other elements into a structure from the Materials Project or the Crystallography Open Database and relaxing it with the learned potential PET-OMat"}, "values": {"conductivity_W_per_m_K": 4.2, "conductivity_by_axis_W_per_m_K": {"a": 6.5, "b": 2.5, "c": 3.6}, "isotopically_pure_conductivity_W_per_m_K": 4.2, "conductivity_in_100_nm_grains_W_per_m_K": 2.4, "conductivity_by_axis_within_one_100_nm_grain_W_per_m_K": {"a": 3.8, "b": 1.4, "c": 1.9}, "frequency_below_which_heat_is_carried_in_100_nm_grains_cm-1": {"50%": 43, "90%": 106}, "percent_of_heat_by_the_lowest_three_branches_in_100_nm_grains": 52, "lattice_thermal_diffusivity_mm2_per_s": 3.0, "isochoric_heat_capacity_MJ_per_m3_K": 1.38, "heat_carriers": {"median_free_path_nm": 71, "median_speed_km_per_s": 1.7, "median_lifetime_ps": 40, "percent_of_heat_capacity_that_carries_half_the_heat": 1.1}, "heat_carriers_along_the_best_direction": {"median_speed_km_per_s": 1.6, "median_lifetime_ps": 32, "percent_of_heat_capacity_that_carries_half_the_heat": 0.86}, "heat_carriers_along_the_worst_direction": {"median_speed_km_per_s": 1.4, "median_lifetime_ps": 46, "percent_of_heat_capacity_that_carries_half_the_heat": 0.34}, "frequency_below_which_heat_is_carried_cm-1": {"50%": 31, "90%": 73}, "percent_of_heat_by_frequency_cm-1": {"0 to 20": 21, "20 to 40": 43, "40 to 60": 19, "60 to 80": 9, "80 to 100": 2, "100 to 120": 1, "over 120": 5}, "percent_of_heat_by_branch": {"1": 25, "2": 25, "3": 20, "4": 7, "5": 3, "6": 2, "7 to 33": 19}, "modes_that_carry_the_most_heat": [{"branch": 3, "at": "q = (0, 0, 1/11)", "equivalent_wavevectors": 2, "frequency_cm-1": 16, "speed_km_per_s": 3.1, "lifetime_ps": 220, "percent_of_heat": 3.0}, {"branch": 3, "at": "q = (1/15, 0, 0)", "equivalent_wavevectors": 2, "frequency_cm-1": 21, "speed_km_per_s": 3.9, "lifetime_ps": 120, "percent_of_heat": 2.7}, {"branch": 2, "at": "q = (1/15, 0, 0)", "equivalent_wavevectors": 2, "frequency_cm-1": 13, "speed_km_per_s": 2.4, "lifetime_ps": 290, "percent_of_heat": 2.5}, {"branch": 3, "at": "q = (0, 1/5, 0)", "equivalent_wavevectors": 2, "frequency_cm-1": 20, "speed_km_per_s": 3.5, "lifetime_ps": 130, "percent_of_heat": 2.3}, {"branch": 3, "at": "q = (1/15, 0, 1/11)", "equivalent_wavevectors": 4, "frequency_cm-1": 29, "speed_km_per_s": 3.8, "lifetime_ps": 48, "percent_of_heat": 1.7}, {"branch": 3, "at": "q = (1/15, 1/5, 0)", "equivalent_wavevectors": 4, "frequency_cm-1": 24, "speed_km_per_s": 3.1, "lifetime_ps": 68, "percent_of_heat": 1.6}, {"branch": 2, "at": "q = (1/15, 1/5, 0)", "equivalent_wavevectors": 4, "frequency_cm-1": 18, "speed_km_per_s": 2.4, "lifetime_ps": 110, "percent_of_heat": 1.6}, {"branch": 1, "at": "q = (1/15, 1/5, 1/11)", "equivalent_wavevectors": 8, "frequency_cm-1": 14, "speed_km_per_s": 1.6, "lifetime_ps": 130, "percent_of_heat": 1.6}], "heat_capacity_weighted_anharmonic_linewidth_percent_of_frequency": 1.8, "cubic_forces_at_classical_thermal_displacements_percent_of_harmonic": 19, "four_phonon_percent_of_heat_carrying_phonons_scattering": 31, "tunnelling_percent_of_conductivity": 2}, "ground_state": {"method": "r²SCAN+rVV10", "program": "dft", "energy_above_hull_meV_per_atom": 55, "magnetic_order": "none"}, "notes_on_the_results": {"notes": ["The conductivity would be 70% higher without four-phonon scattering, and 1% lower in the relaxation-time approximation. The rise without four-phonon scattering is more than those collisions' share suggests, partly since it rests on modes with little other scattering, which are sampled coarsely.", "Our own correction for the longest sound waves, which phono3py's mesh samples poorly, gives 12% of the conductivity.", "Tunnelling isn't calculated again for the mean values without four-phonon scattering, with one isotope of each element and in grains, but is held at 0.08 W/(m K).", "By the fitted force constants, the lowest optical mode at Γ is 31 cm⁻¹, moving the atoms mostly along a, with 73% of its kinetic energy on In (44% on In2 and 29% on In3) and 17% on As (17% on As2); and the lowest mode of the waves that double the cell, at q = (0, 1/2, 0), is 9 cm⁻¹, moving the atoms mostly along a, with 66% of its kinetic energy on In (27% on In3 and 24% on In2) and 28% on As (18% on As2). Under 40 cm⁻¹ the fit can be off by tens of cm⁻¹, and can hide a weak instability.", "In its harmonic spectrum, by frozen waves, a mode at Γ or on the zone's boundary is too soft, beside the calculation's noise, to be sure of its frequency or that it's real.", "The remaining notes are on the crystal's structure and ground state.", "At its size, the gap in r²SCAN+rVV10 is typically 20 to 40% too narrow, by our tests, and can be under half the real one."]}, "run_times": {"this_property": ["Drawing of randomly displaced supercells: 1 s on 4 vCPUs (AMD EPYC).", "r²SCAN+rVV10 single point, 42 runs: from 14 s (33 atoms, 8 k-points) to 4.3 min (55 atoms, 6 k-points) on 4 vCPUs, summing to 36 min.", "r²SCAN+rVV10 single point, 81 runs: from 7 s (33 atoms, 8 k-points) to 33 s (33 atoms, 24 k-points) on 16 vCPUs, summing to 22 min.", "r²SCAN+rVV10 single point, 9 runs: from 3 s to 4 s (both of those: 55 atoms, 2×2×2 k-mesh) on one H100 GPU, summing to 30 s.", "r²SCAN DFPT permittivity and Born charges with their ground state (11 atoms, 150 k-points, further k-points of its own for the field's response): 65 s on 16 vCPUs (AMD EPYC).", "phono3py and FourPhonon, phonon Boltzmann transport with three-phonon scattering and randomly sampled four-phonon processes, after a fit of force constants to given forces (11 atoms, 825 three-phonon q-points): 3.0 min on 16 vCPUs (Intel Xeon).", "Together these used 9.3 vCPU-hours and 30 s of an H100."]}}